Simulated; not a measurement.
{"formula": "SrCa3Cu", "space_group": "P2_1/m", "property": "surface energy and work function", "of": {"face": "(1 0 -1)", "termination": "Ca, with Ca at 1.34 Å and Sr at 1.71 Å beneath it as cut"}, "method": {"name": "r²SCAN on a slab", "program": "dft", "known_error": "In our r²SCAN tests, work functions were 0.2 eV too low on average and up to 0.7 (37 faces of 16 crystals), and five elements' mean surface energies within 21% of measurement; compounds' are untested."}, "notes": ["The surface stress is rough: in our test on one face of a metal, it went from 0.8 to 1.9 N/m with the mesh and the thickness.", "The cut breaks 13.0 Sr–Ca (3.94 to 4.43 Å) and 4.3 Ca–Ca (3.72 Å) bonds per nm², for the two new faces together.", "The slab is bare and stoichiometric. A learned potential (PET-OMat) chose its cut and starting positions, from which r²SCAN relaxed it. A reconstruction may have been missed, and no other thickness was tried."], "caution": "Some of these results are doubtful; see the notes after them.", "values": {"surface_energy_J_per_m2": 0.38, "work_function_eV": 2.69, "tensile_surface_stress_averaged_over_directions_N_per_m": 0.3, "outer_atoms_move_out_from_slab_middle_A": {"Ca": -0.05}}, "structure": {"cell": {"a": 10.042, "b": 4.211, "c": 10.019, "beta": 113.76}, "sites": [["Sr", "2e", 0.1369, 0.25, 0.4121], ["Ca", "2e", 0.2374, 0.25, 0.8347], ["Ca", "2e", 0.5016, 0.25, 0.27], ["Ca", "2e", 0.8354, 0.25, 0.9076], ["Cu", "2e", 0.5553, 0.25, 0.98]], "relaxed_in": "r²SCAN", "starting_structure": "a calculated one from the Alexandria database", "slab": {"atoms": 20, "thickness_A": 16.8, "surface_cell": {"a": 4.21, "b": 10.96, "gamma": 90.0}}}, "ground_state": {"method": "r²SCAN", "program": "dft", "energy_above_hull_meV_per_atom": 50, "magnetic_order": "none", "kind_of_order_is_decided_in_this_method": false}, "notes_on_the_results": {"notes": ["The atoms of so soft a crystal can stay where the learned potential left them, with forces under the limit, so the outer atoms' moves are unsure.", "The remaining notes are on the crystal's structure and ground state.", "A rougher run with a net moment of 1 μB held in the primitive cell lay 5.1 meV per atom lower, so a state with moments probably lies lower."]}, "run_times": {"this_property": ["The learned potential PET-OMat, first guess at the structure, which DFT may not use (10 atoms): 10 s on 4 vCPUs (Intel Xeon).", "The learned potential PET-OMat, screening and relaxations of candidate slabs, 3 runs (at most 112 atoms): from 31 s (1 face) to 4.2 min (14 faces) on 16 vCPUs (AMD EPYC), summing to 5.3 min.", "r²SCAN relaxation in a fixed cell, 2 runs (20 atoms, 36 k-points, cell with vacuum): 2.0 min (5 steps) and 2.8 min (4 steps) on 4 vCPUs (Intel Xeon).", "r²SCAN single point (20 atoms, 78 k-points, cell with vacuum): 4 s on one H100 GPU.", "r²SCAN single point, 3 runs: from 85 s (10 atoms, 520 k-points) to 88 s (10 atoms, 624 k-points) on 4 vCPUs, summing to 4.3 min.", "r²SCAN relaxation in a fixed cell (20 atoms, 36 k-points, cell with vacuum, 5 steps): 93 s on 16 vCPUs (Intel Xeon).", "r²SCAN single point, 2 runs: 69 s (20 atoms, 78 k-points, cell with vacuum) and 75 s (10 atoms, 624 k-points) on 16 vCPUs (Intel Xeon).", "Together these used 3.1 vCPU-hours and 4 s of an H100.", "These runs were for 3 cuts of its faces together."]}}